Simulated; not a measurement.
{"formula": "CaPt2B", "space_group": "P6_222", "property": "orbital make-up of the electronic states", "method": {"name": "r²SCAN, with Löwdin's projections of the states", "program": "our DFT code", "known_error": "In our tests on 61 crystals, our DFT code and VASP agreed within 0.05 eV on a centre and 1 point on a share nine times in ten, but another choice of orbitals often changes a share by 10 to 60% of itself, and typically moves a centre by 0.1 eV, or by 0.3 for an early metal's d and 0.7 for a metal's p."}, "notes": ["Our DFT code projects the states on free atoms' orbitals, made orthogonal by Löwdin's method, and our own script averages over energy, so counts and shares are approximate.", "A shell's centre is the mean energy of the middle 80% of its filled states, over all its element's atoms, and its marks are the means around their 10% and 90% points. Its count includes its share of the bonds, so a formally empty shell has one too.", "Energies are from the Fermi level, and states are counted down to −12 eV, or −17 for B 2p. A shell may have gaps between its marks, so its centre is a mean and needn't be a level. Weight in a distant band can pull a mark far out, and the centre too.", "Densities of states are of both spins, and are converged to about 5%, except beside narrow peaks and in dips. Those at the Fermi level are averaged over about 0.1 eV, so beside a steep edge they take in its tail.", "The rest of the states lies in shells that aren't named, such as most elements' outer s, or in no orbital, as between the atoms. Most metals' empty p shells aren't projected on, so their neighbours' counts and shares take in part of that weight.", "The empty d shell of Ca is projected on for the shares, and not for the counts.", "The d shell of Ca is wide enough to take in part of the neighbours' states, so its weight at the Fermi level can be too high.", "These states are calculated without spin–orbit coupling, which would split Pt 5d."], "structure": {"cell": {"a": 5.491, "c": 7.472}, "sites": [["Ca", "3c", 0.5, 0, 0], ["Pt", "6i", 0.1462, 0.2924, 0], ["B", "3d", 0.5, 0, 0.5]], "relaxed_in": "r²SCAN", "starting_structure": "a calculated one, made by putting other elements into a structure from the Materials Project or the Crystallography Open Database and relaxing it with the learned potential PET-OMat"}, "values": {"filled_shells": {"Pt 5d": {"electrons_per_atom": 9.0, "centre_eV": -3.46, "lower_mark_eV": -5.7, "upper_mark_eV": -1.7}, "B 2p": {"electrons_per_atom": 2.6, "centre_eV": -4.13, "lower_mark_eV": -6.4, "upper_mark_eV": -0.7}}, "states_at_the_fermi_level_per_eV_per_atom": 0.41, "mean_states_per_eV_per_atom_in_ranges_from_the_fermi_level": {"−1.5 to 0 eV": 0.37, "−0.3 to 0 eV": 0.43, "0 to 0.3 eV": 0.31, "0 to 1.5 eV": 0.24}, "shares_at_the_fermi_level_percent": {"Pt 5d": 32, "B 2p": 25, "Ca 3d": 18, "the rest": 25}, "states_at_the_fermi_level_per_eV_per_atom_of_its_element": {"Ca 3d": 0.29, "Pt 5d": 0.26, "B 2p": 0.41}}, "ground_state": {"method": "r²SCAN", "program": "our DFT code", "energy_above_hull_meV_per_atom": 0, "magnetic_order": "none"}, "notes_on_the_results": {"notes": ["Within 1.5 eV of the Fermi level the density of states, per eV and atom and averaged over about 0.1 eV, is highest (0.61) at the lower end of that range. Within 1.5 eV of the Fermi level it is lowest (0.15) at +1.00 eV."]}, "run_times": {"this_property": ["Our DFT code, r²SCAN single point with density of states, 2 runs (12 atoms, 320 k-points, 1,764-point k-mesh for the density of states): 22 to 26 s each on 16 vCPUs (AMD EPYC).", "Of these, the runs added for the analysis of the shells (methods run: r²SCAN) used 5.9 vCPU-minutes.", "Of these, the runs added for the analysis of the Fermi level (methods run: r²SCAN) used 6.9 vCPU-minutes.", "A calculation may also rest on runs that weren't added for it."]}}